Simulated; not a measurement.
{"formula": "Pb3O4", "space_group": "P4_2/mbc", "property": "relaxed structure and ground state", "method": {"name": "r²SCAN+D3", "program": "dft", "in_general": "The crystal is relaxed with density functional theory in a plane-wave PAW code, using r²SCAN+D3, with spin. That is r²SCAN, a meta-GGA functional, with the D3(BJ) correction for dispersion forces. DFT starts from a learned potential's guess (PET-MAD or PET-OMat) where that lies near the starting structure, and from the starting structure too where the guess goes far. A few collinear magnetic orders are tried wherever a moment survives, and the relaxation keeps the starting symmetry unless such an order lowers it. All this is at 0 K, for perfectly ordered crystals, without zero-point energy, spin–orbit coupling or a Hubbard U. D3 adds an attraction between pairs of atoms, whose strength goes by their elements and their numbers of neighbours. It is used with Becke–Johnson damping and without its three-body term. D4 has one, but its pair terms differ too, since they depend on charges and have other fitted numbers. In the binding between layers, chains or molecules, that difference outweighed the triples in about half of 38 crystals that we compared. For some elements the pairs' strength can change abruptly with the number of neighbours, which put steps of up to 75 meV per atom in the energies of their measured crystals as we scaled the cells. Such steps turned up with Cr, Mn, Fe, Co, Ni, Ge, Mo, Tc, Ru, Pd, In, Sn, W, Re, Tl and Pb, though seldom with some of them.", "caveats": ["Spin–orbit coupling, which is left out, may narrow this gap. In our tests on 186 insulators with lead, pooled over methods from PBE and r²SCAN to hybrids and G₀W₀, it took 0.3 eV off the gap in the median, and up to 1.4."]}, "notes": ["The dispersion term of r²SCAN+D3 can change abruptly with an atom's number of neighbours. As we scaled measured crystals' cells, this put steps of up to 6 meV per atom in the energies of some with Pb. We didn't check this crystal or its elements' references for such a step. One could make its cell and energy wrong."], "structure": {"cell": {"a": 8.835, "c": 6.606}, "sites": [["Pb", "4d", 0, 0.5, 0.25], ["Pb", "8h", 0.1437, 0.1621, 0], ["O", "8g", 0.3282, 0.8282, 0.25], ["O", "8h", 0.0944, 0.6358, 0]], "relaxed_in": "r²SCAN+D3", "starting_structure": "a measured one from the Crystallography Open Database", "before_relaxation": {"space_group": "P4_2/mbc", "cell": {"a": 8.811, "c": 6.563}, "sites": [["Pb", "4d", 0, 0.5, 0.25], ["Pb", "8h", 0.14, 0.163, 0], ["O", "8g", 0.329, 0.829, 0.25], ["O", "8h", 0.096, 0.637, 0]]}}, "values": {"volume_Å3_per_atom": 18.42, "density_g_per_cm3": 8.83, "formation_energy_eV_per_atom": -1.183, "band_gap_eV": 1.53, "least_direct_gap_eV": 1.62, "magnetic_order": "none"}, "measured": ["Measured at 293 K: a = 8.811 Å and c = 6.563 Å (Gavarri and Weigel, Journal of Solid State Chemistry, 1975; COD 9012124). The relaxed volume is 1.2% larger. In the measured cell, the relaxed fractional coordinates put every atom within 0.04 Å of its measured place."], "notes_on_the_results": {"notes": ["Relaxed Pb₃O₄: space group P4_2/mbc, 28 atoms in the primitive cell, 18.42 Å³ per atom, 8.83 g/cm³", "Neighbours: Pb1 has 6 O (2 at 2.15 and 4 at 2.21 Å) [PbO₆ octahedron, angles 83 to 99°]. Pb2 has 4 O (2 at 2.22, 1 at 2.33 and 1 at 2.76 Å) [PbO₄, all to one side, with angles of 70, 87, 96 and 145°]. O1 has 3 Pb (1 at 2.15 and 2 at 2.22 Å). O2 has 4 Pb (2 at 2.21, 1 at 2.33 and 1 at 2.76 Å). The shortest Pb–Pb distance is 3.30 Å.", "Formation energy: −1.183 eV per atom, from fcc Pb (space group Fm-3m) and O₂ molecules.", "Magnetism: no moments survive from a start with parallel spins.", "Band gap (r²SCAN+D3): 1.53 eV, indirect, from M to Γ. The least direct gap is 1.62 eV, at Γ. Spin–orbit coupling, which is left out, may narrow this gap. In our tests on 186 insulators with lead, pooled over methods from PBE and r²SCAN to hybrids and G₀W₀, it took 0.3 eV off the gap in the median, and up to 1.4."]}, "run_times": {"this_calculation": ["r²SCAN+D3 single point, 2 runs (28 atoms): 38 s (72 k-points) and 69 s (16 k-points, spin-polarised) on 4 vCPUs (Intel Xeon).", "r²SCAN+D3 relaxation (28 atoms, 16 k-points, 6 steps): 29 s on 4 vCPUs (AMD EPYC).", "r²SCAN+D3 single point with band energies, 2 runs (28 atoms, 16 k-points): 11 s (bands at 59 k-points) and 12 s (bands at 22 k-points) on 16 vCPUs (AMD EPYC).", "s-dftd3, D3 dispersion energies at several volumes (28 atoms): 1 s on 4 vCPUs (AMD EPYC).", "Together these used 15 vCPU-minutes."]}}